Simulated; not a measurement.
{"formula": "Bi2Se3", "space_group": "C2/m", "property": "large polarons", "method": {"name": "r²SCAN+rVV10, by Fröhlich's model and Feynman's solution of it, from the band masses, the Born charges and the vibrations at Γ, with the response to a field in r²SCAN", "program": "dft", "known_error": "In our tests on six simple semiconductors and halides, the electrons' coupling lay within 20% of the value that follows from measurements in five (listed by Devreese, arXiv:cond-mat/0004497) and was half of it in CuCl (whose measured phonon we took from memory), and holes, edges of d or f bands and compounds of Pb, Bi or Po weren't tested."}, "notes": ["Spin–orbit coupling is left out. Where the edge is made of the p, d or f levels of Bi or Se, it can change a mass severalfold, and the other values change with the mass.", "Masses are in electron masses, at the polar phonons' energy from each band edge, and α is the Fröhlich coupling. The model leaves out short-range forces, which can trap a carrier whatever its α.", "Here k is in the reciprocal vectors of the cell that is given.", "The remaining notes are on the crystal's structure and ground state.", "The ground state's two gaps alone don't show whether spin–orbit coupling has inverted the bands.", "Without spin–orbit coupling, the gap in r²SCAN+rVV10 of a compound of Pb, Bi or Po can be far wider than the real one, as it is in PbTe and Bi₂Te₃.", "With spin–orbit coupling a gap in r²SCAN+rVV10 is usually too narrow, unless the bands are inverted, so it needn't be nearer the real one than the gap without."], "caution": "Some of these results are doubtful; see the notes after them.", "values": {"electron_frohlich_coupling": 0.547, "electron_polaron_binding_meV": 9.0, "electron_polaron_mass_m_e": 0.19, "hole_frohlich_coupling": null, "hole_polaron_binding_meV": null, "hole_polaron_mass_m_e": null, "mean_longitudinal_polar_phonon_meV": 16}, "structure": {"cell": {"a": 14.923, "b": 4.044, "c": 9.558, "beta": 93.79}, "sites": [["Bi", "4i", 0.0216, 0, 0.2916], ["Bi", "4i", 0.2331, 0, 0.6989], ["Se", "4i", 0.1705, 0, 0.1391], ["Se", "4i", 0.3597, 0, 0.5049], ["Se", "4i", 0.4323, 0, 0.1439]], "relaxed_in": "r²SCAN+rVV10", "starting_structure": "a calculated one from the Materials Cloud three-dimensional crystals database, as copied in the data set Massive Atomic Diversity"}, "ground_state": {"method": "r²SCAN+rVV10", "program": "dft", "energy_above_hull_meV_per_atom": 61, "magnetic_order": "none"}, "notes_on_the_results": {"notes": ["ε∞ is 14.50 and ε₀ is 44.8, and 1/ε∞ − 1/ε₀, as a mean over directions, is 0.0434. The longitudinal polar modes that screen most lie between 9 and 23 meV.", "Electrons, at a point near k = (0.07, 0, 0.17): the conductivity mass is 0.17, and α uses ⟨√m⟩² = 0.19. Summed over the polar modes, α is 0.55, and with a mean phonon of 16 meV the length √(ħ/2mω) is 35.4 Å. The polaron is bound by 9.0 meV, and its mass is 0.19. With the band's anisotropy, the coupling is taken to add to the polaron's mass as α = 0.61 would in a round band. By direction and band, the masses run from about 0.12 to 0.41 or more, so one mass stands for them only roughly.", "Holes, at a point near k = (0.43, 0, −0.07): the conductivity mass is 0.61, and α uses ⟨√m⟩² = 0.68. Summed over the polar modes, α is 1.05, and with a mean phonon of 16 meV the length √(ħ/2mω) is 18.7 Å. The polaron is bound by 17.2 meV, and its mass is 0.76. With the band's anisotropy, the coupling is taken to add to the polaron's mass as α = 1.20 would in a round band. By direction and band, the masses run from about 0.41 to 2.0 or more, so one mass stands for them only roughly. None of these numbers for the holes counts as a value, since in r²SCAN+rVV10 another valley, or a flat stretch of the band, lies within 0.05 eV of their edge, and the model leaves that out.", "With so narrow a calculated gap, ε∞ and a light band's mass can be far off, and the polarons' values with them.", "Spin–orbit coupling may invert the bands, and these values, which leave it out, could then be far off.", "The remaining notes are on the crystal's structure and ground state.", "The crystal lies 61 meV per atom above another structure of this formula, a measured one (COD 9011965) in space group R-3m."]}, "run_times": {"this_property": ["r²SCAN+rVV10 finite-difference Γ-point phonons with their ground state (10 atoms, 144 k-points): 7.4 min on 16 vCPUs (AMD EPYC).", "r²SCAN DFPT permittivity and Born charges with their ground state (10 atoms, 144 k-points, 1,536-point k-mesh for the field's response in a reduced basis): 9.2 min on 32 vCPUs (AMD EPYC).", "r²SCAN+rVV10 single point with band energies, 3 runs (10 atoms, 96 k-points): from 6 s (bands at 30 k-points) to 31 s (bands at 196 k-points) on 16 vCPUs (AMD EPYC), summing to 50 s.", "r²SCAN+rVV10 single point with band energies, 3 runs (10 atoms, 96 k-points): from 31 s (bands at 1 k-point) to 42 s (bands at 15 k-points) on 4 vCPUs (AMD EPYC), summing to 1.9 min.", "Together these used 7.3 vCPU-hours."]}}